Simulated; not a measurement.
{"formula": "SnS2", "space_group": "P-3m1", "property": "point defect", "of": {"defect": "F on S's site"}, "method": {"name": "r²SCAN+rVV10 supercell at one k-point, searched from several starting structures in PBEsol, corrected for its size, and set against HSE06's band edges, with the energies of the states that are stable or nearly so from a larger supercell of 108 atoms", "program": "VASP 6.6.1, with our DFT code for the band edges and the permittivity, and pydefect 0.10.1 for the correction", "known_error": "Twenty donors' levels were 0.15 eV from measured ones on average, but the seven deeper than 0.1 eV were 0.4 off and the worst 1.4; formation energies were 0.5 eV off for Schottky and Frenkel pairs, nearly all in halides, and a like calculation of neutral oxygen vacancies was 0.8 eV off; those tests had no larger supercell."}, "notes": ["Charges from +1 to −1 were calculated, in a supercell of 54 atoms whose images lie 11.0 Å apart. There, at one mean-value k-point, away from Γ, VASP relaxed nine defect structures with PBEsol, and then, with r²SCAN+rVV10, the best at each charge that the defect held. A relaxation stops, often at its first step in the second functional, once it is predicted to gain under 4 meV more in the first or 8 meV in the second, and that gain is counted. One that runs out of steps may have up to 50 meV left. The size correction (after Kumagai and Oba) uses a static permittivity of 5.6 to 17.0 by axis.", "Only the nearest neighbours are listed, so longer bonds may be left out.", "The remaining notes are on the crystal's structure and ground state.", "The gap in r²SCAN+rVV10 is typically 20 to 30% too narrow, by our tests."], "caution": "Some of these results are doubtful; see the notes after them.", "structure": {"cell": {"a": 3.661, "c": 5.965}, "sites": [["Sn", "1a", 0, 0, 0], ["S", "2d", "1/3", "2/3", 0.2455]], "relaxed_in": "r²SCAN+rVV10", "starting_structure": "a calculated one from the Materials Project"}, "values": {"host_band_gap_eV": 2.32, "stable_charges": null, "transition_levels": [{"charges": "+1/0", "above_valence_band_eV": null, "below_conduction_band_eV": null}, {"charges": "0/-1", "above_valence_band_eV": null, "below_conduction_band_eV": null}], "formation_energy_with_fermi_level_at_valence_band_top_eV": {"+1": -1.04, "0": null, "-1": 3.26}, "formation_energy_with_fermi_level_in_mid_gap_eV": null, "growth_for_these_energies": {"favours_the_defect": "most", "chemical_potentials_from_elements_at_0_K_eV": {"F": -3.4, "S": -0.52}, "in_equilibrium_with": ["solid Sn₂S₃ from the Materials Project", "solid Sn₃F₈ from the Materials Project"]}, "unpaired_electrons": {"+1": 0, "0": 1, "-1": 0}}, "ground_state": {"method": "r²SCAN+rVV10", "program": "our DFT code", "energy_above_hull_meV_per_atom": 0, "magnetic_order": "none"}, "notes_on_the_results": {"notes": ["Aligned by the mean electrostatic potential, HSE06's valence-band top lies 0.39 eV below r²SCAN+rVV10's, and its conduction-band bottom 0.19 eV above r²SCAN+rVV10's, whose gap is 1.74 eV with the supercell's settings. These values leave out spin–orbit coupling, which hardly changes the ground state's gap. Unless it is said below, a deep level stays put while those edges move, so its depth changes by that edge's shift.", "With r²SCAN+rVV10, VASP also relaxed the states that are stable or nearly so in a larger supercell, of 108 atoms whose images lie 14.0 Å apart, and corrected them likewise. That changed their energies by −0.05 eV at +1, +0.07 eV at 0, +0.15 eV at 0 with the electron trapped and +0.03 eV at −1. The results include those changes, while the structures, the relaxation that follows a capture and any other state's energy are the first cell's. Counting from the valence-band top, the first cell alone gave (+1/0) at 1.79 eV. Not all of that is settled. A still larger cell might move (+1/0) by up to as much again, either way.", "The charges' crossing (+1/−1) lies 2.15 eV above the valence-band top.", "At a charge of +1, it has 3 Sn at 2.35 to 2.43 Å, where S had 3 Sn at 2.57 Å, and lies 0.6 Å off the site. At a charge of −1, it has 3 Sn at 2.23 to 2.69 Å, where S had 3 Sn at 2.57 Å, and lies 0.7 Å off the site. At a charge of 0 the defect has the localised electron. 33% of its orbital is on one Sn, with 42% in all on four S nearby. The Sn's bond to F, of 2.43 Å, lengthens by 0.25 Å, and its 5 bonds to S, of 2.51 to 2.55 Å, lengthen by between 0.04 and 0.11 Å.", "The following capture's numbers are only for information, and aren't settled, since the energy of one of its two charges isn't. At a charge of 0 the defect can capture a hole from the valence-band top, which frees 1.99 eV. The atoms then move, by 3.0 amu^½ Å in mass-weighted distance, and give 0.53 eV to phonons, so the emission peaks at 1.46 eV. Of that relaxation, 0.15 eV is the correction for the cell's size, mostly for the ions' polarisation beyond it. The motion and its forces are only those within the cell. By the forces that set off that motion, the phonons' mean energy is 29 meV, and so the Huang–Rhys factor is 18. That makes the band 0.29 eV wide at half its height in the cold, and 0.41 eV at 300 K. The two states' parabolas cross 1.0 eV up, which is the classical barrier to capture without light. Any error in HSE06's gap passes into these energies.", "At a charge of 0 the electron is loosely trapped. In our tests such ones came out up to 1.1 eV deeper than in HSE06, so that charge's energy and levels aren't settled. That charge may be the lowest in mid-gap, so the energy there isn't settled.", "These numbers aren't settled, and are only for information. The charges that came out stable are +1, 0 and −1. With the Fermi level at the valence-band top, the formation energy came out at 0.95 eV at a charge of 0. A localised carrier's energy is from an orbital of the distorted cell without it, and moves with its band edge from r²SCAN to HSE06. Counted from the valence-band top, the runs put the level (+1/0) at 1.99 eV and the level (0/−1) at 2.31 eV. In mid-gap the formation energy came out at 0.12 eV.", "F₂ is taken as no richer than at 1000 K and 1 bar, and all else is at 0 K. With the Fermi level less than 1.04 eV above the valence-band top its energy is below zero, so it would form until it had pushed the Fermi level back."]}, "run_times": {"this_property": ["Our DFT code, r²SCAN single point, 2 runs (3 atoms): 4 s (196 k-points) and 5 s (700 k-points) on 4 vCPUs (AMD EPYC).", "Our DFT code, r²SCAN single point with band energies, 4 runs (3 atoms): from 3 s (196 k-points, bands at 32 k-points) to 4 s (288 k-points, bands at 4 k-points) on 4 vCPUs (AMD EPYC), summing to 15 s.", "Our DFT code, HSE06 single point with band energies (3 atoms, 196 k-points, bands at 6 k-points): 25 s on 16 vCPUs (AMD EPYC).", "Our DFT code, r²SCAN DFPT Γ-point phonons, permittivity and Born charges with their ground state (3 atoms, 243 k-points, 243-point k-mesh for the density and further k-points of its own for the field's response): 14 s on 4 vCPUs (AMD EPYC).", "pydefect, finite-size charge corrections, 15 runs: 2 to 4 s each on 4 vCPUs, summing to 40 s.", "Its runs, timed or not, include those on the perfect crystal, and any on an element, but not those behind its hull of competing phases."]}}